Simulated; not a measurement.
{"property": "binding energies and charge levels of a defect pair", "host": "crystalline InGaZnO₄, with Ga and Zn ordered in rows", "formula": "InGaZnO4", "space_group": "P2/m", "defect": "Al on a site of Zn next to a vacancy of Zn", "symbol": "Al_Zn–v_Zn", "method": "The defects' values and the gaps are calculated by DFT, and not measured. The main ones are the hybrid HSE06's, with PBE0's and r²SCAN's beside them where those were obtained. The program is the DFT code, a plane-wave PAW code, at 420 eV, with one mean-value k-point in each supercell. In every functional the cell is held at r²SCAN's lattice, and the host's sites and the distances between them are r²SCAN's. At each charge r²SCAN relaxed many starts in the small cell (sites, bonds made or broken, spins and random moves), and the best of those in the main cell. HSE06 then relaxed the best few at the charges that might be stable, with further starts where a carrier might settle on one atom. PBE0, whose gap is wider, relaxed HSE06's lowest states again. Charged cells have Kumagai and Oba's correction (Phys. Rev. B 89, 195205), by our own code, with the static permittivity. Band edges are the perfect crystal's in the same functional, a hybrid's from a coarse mesh plus r²SCAN's change to a fine one, and they aren't shifted to the measured gap. As a check of the size, r²SCAN's lowest structures were relaxed again in the large cell. There is no spin–orbit coupling, dispersion term or vibrational energy. Each run's spin is collinear and fixed. Open shells with no net spin were tried only on dangling bonds in a covalent crystal, or where some moments had turned over by themselves. Holes on separate anions were mostly tried only with parallel spins, so their net spin is undecided.", "known_error": "Against 60 measured levels of pairs, most of them in Si and none a deep one in an oxide, this method's HSE06 missed by 0.09 eV on average and by at most 0.42, so close levels or spins may be in the wrong order, and 14 of the 60 came out metastable or at or beyond a band's edge. Against 18 measured binding energies HSE06 missed by 0.21 eV on average and by at most 0.74, nearly always binding too strongly. Other functionals' values weren't checked against measurements. Levels in wide-gap oxides and nitrides are probably less sure, since they move with the share of exact exchange. The large cell moved about 95% of r²SCAN's levels and bindings by 0.09 eV or less, though it tends to move a layered host's further. Searching 61 defects again, with three times the random moves, found a lower state in HSE06 for 5 of them, by 0.2 to 0.5 eV, and at 7 of 183 stable charges.", "definitions": "The two parts are nearest neighbours of their kinds of site, and an interstitial lies beside its partner or on an atom beside it. A binding energy is the separate parts' energy less the pair's, so it's positive where they attract. At a fixed charge the parts share it in the cheapest way that their counted states allow, which may leave a hole (h⁺) or an electron (e⁻) to the crystal. At a given Fermi level each has its own stable charge, and electrons come and go at that level. A neutral defect is the lowest of its neutral state and its charged ones with their carriers given to the crystal, at the band's edge or self-trapped. Each charge has the lowest sites, shape and spin that were found for it, so a level may join states on unlike sites. Levels are thermodynamic. Stable charges, structures and unlabelled values are HSE06's. A level at or just beyond an edge is of a localised state, and may lie inside the real gap, above all where HSE06's is too narrow. Another functional's values are for the same charges, from its own valence band, and may lie outside its own gap. They're left out where no such state was obtained in it, or its lowest isn't counted. A state isn't counted if a carrier has over 30% of its weight spread on the far half of the atoms, so shallow, hydrogen-like levels are missing, and such a donor or acceptor shows as charged across the gap. Nor is one in which the host breaks down at an extreme charge, by joining its anions with more holes than the parts bring or by further atoms leaving their sites, though most that have a milder charge's shape do count, as do most pairs with v_O at +2. Such states weren't searched in full. A state's energy is its cell's less the perfect cell's, with its electrons exchanged at the valence band's top and no reservoir for its atoms. Its nearest atoms are in Å from its middle. An atom's moment is the spin in its share of the cell, which can be a neighbour's dangling bond's. A small v is a vacancy.", "notes_with_values_in_HSE06_unless_they_name_another_method": ["Some of these results are doubtful; see the notes after them."], "band_gap_eV": {"HSE06": 2.98, "PBE0": 3.68, "r2SCAN": 1.78}, "binding_energies": {"at_fixed_charge": [{"reaction": "Al_Zn(+1) + v_Zn(+1) → Al_Zn–v_Zn(+2)", "binding_eV": {"HSE06": 0.14, "r2SCAN": 0.12}}, {"reaction": "Al_Zn(+1) + v_Zn(-2) → Al_Zn–v_Zn(-1)", "binding_eV": {"HSE06": 0.92, "PBE0": 0.92, "r2SCAN": 0.91, "r2SCAN_in_the_large_cell": 0.93}}], "by_fermi_level_in_HSE06": [{"fermi_level": "the valence band's top", "reaction": "Al_Zn(+1) + v_Zn(+1) → Al_Zn–v_Zn(+2)", "doubt": "Undecided, since in HSE06 it would move by -0.7 eV with the rearranged states that aren't counted.", "binding_eV": {"HSE06": 0.14}}, {"fermi_level": "mid-gap", "reaction": "Al_Zn(+1) + v_Zn(-2) → Al_Zn–v_Zn(-1)", "binding_eV": {"HSE06": 0.92}}, {"fermi_level": "the conduction band's bottom", "reaction": "Al_Zn(+1) + v_Zn(-2) → Al_Zn–v_Zn(-1)", "binding_eV": {"HSE06": 0.92}}], "between_neutral_defects_in_HSE06": {"binding_eV": {"HSE06": 2.39}, "with_their_carriers_in_the_crystal": ["Al_Zn(+1)"]}, "further_apart_in_r2SCAN": {"charge": -1, "about": "Some pairings beyond nearest neighbours, on the nearest pair's kinds of site, each relaxed once at its spin, with no search. A negative energy means that it's bound more strongly.", "pairings": [{"sites_apart_Å": 4.61, "energy_above_the_nearest_pair_eV": {"r2SCAN": 0.23}}, {"sites_apart_Å": 4.68, "energy_above_the_nearest_pair_eV": {"r2SCAN": 0.15}}]}}, "stable_charges_in_HSE06": [2, -1], "charge_transition_levels": [{"transition": "(+2/-1)", "above_valence_band_eV": {"HSE06": 0.94, "r2SCAN": -0.05}, "below_conduction_band_in_HSE06_eV": 2.05}], "levels_of_metastable_charges_between": [{"transition": "(+2/+1)", "above_valence_band_eV": {"HSE06": 1.01, "r2SCAN": 0.07}, "below_conduction_band_in_HSE06_eV": 1.97}, {"transition": "(+1/0)", "above_valence_band_eV": {"HSE06": 0.99, "r2SCAN": -0.33}, "below_conduction_band_in_HSE06_eV": 2.0}, {"transition": "(0/-1)", "above_valence_band_eV": {"HSE06": 0.81, "r2SCAN": 0.12}, "below_conduction_band_in_HSE06_eV": 2.17}], "parts_alone": {"Al_Zn": {"stable_charges_in_HSE06": [1], "charge_transition_levels": []}, "v_Zn": {"stable_charges_in_HSE06": [1, -2], "charge_transition_levels": [{"transition": "(+1/-2)", "above_valence_band_eV": {"HSE06": 1.2, "r2SCAN": 0.21}, "below_conduction_band_in_HSE06_eV": 1.78}], "levels_of_metastable_charges_between": [{"transition": "(+1/0)", "above_valence_band_eV": {"HSE06": 1.27}, "below_conduction_band_in_HSE06_eV": 1.72}, {"transition": "(0/-1)", "above_valence_band_eV": {"HSE06": 1.22, "PBE0": 1.6}, "below_conduction_band_in_HSE06_eV": 1.76}, {"transition": "(-1/-2)", "above_valence_band_eV": {"HSE06": 1.11, "PBE0": 1.49, "r2SCAN": 0.51, "r2SCAN_in_the_large_cell": 0.51}, "below_conduction_band_in_HSE06_eV": 1.88}]}}, "states": [{"method": "HSE06", "charge": 2, "stable_for_fermi_levels_eV": [0.0, 0.94], "net_spin_μB": 1, "structure": "One O lies between the sites, with 1 O at 1.30 Å and 1 In at 2.37 Å. One Al lies on a 5-fold site of Zn, with 5 O at 1.81 to 1.97 Å. A 5-fold site of Zn is empty, 1.32 Å from the O and 3.15 Å from the Al. A 4-fold site of O is empty, 1.32 Å from the O and 4.86 Å from the Al. The two empty sites are 1.98 Å apart. Those two atoms are 4.24 Å apart. Its largest moments, in μB, are 0.59 on O and 0.35 on O.", "energy_eV": {"HSE06": 6099.148}, "of_which_Kumagai_Oba_correction_eV": 0.219, "nearest_atoms": ["O 0.95 -0.13 -0.87", "Al -1.42 -0.60 2.61", "O 1.77 -0.42 0.11", "O -3.00 0.29 2.56", "O -1.46 -2.41 2.57", "O 0.19 0.29 2.54", "O -1.36 -0.56 4.55", "O -1.60 -0.71 0.65", "O 0.31 2.34 0.56", "In 2.03 -0.65 -2.92", "In 0.25 2.45 -2.95", "In -1.53 -0.67 -3.12", "O 1.82 1.29 -3.73", "O 0.27 -1.47 -3.88", "O -1.32 1.30 -3.91", "O 1.90 -2.52 -1.84", "Zn 1.86 -2.63 0.14", "O 3.62 0.38 -1.77", "Ga 3.61 0.46 0.15"], "next_state_found": {"method": "HSE06", "higher_by_eV": {"HSE06": 1.26}, "net_spin_μB": 3, "structure": "One Al lies on a 5-fold site of Zn, with 5 O at 1.80 to 2.01 Å. A 5-fold site of Zn is empty, 3.17 Å from the Al. Its largest moments, in μB, are 0.86 on O, 0.85 on O and 0.85 on O."}}, {"method": "HSE06", "charge": 1, "stable_for_fermi_levels_eV": null, "net_spin_μB": 0, "structure": "One O lies between the sites, with 1 O at 1.46 Å and 1 In at 2.10 Å. One Al lies on a 5-fold site of Zn, with 5 O at 1.81 to 1.97 Å. A 5-fold site of Zn is empty, 1.47 Å from the O and 3.16 Å from the Al. A 4-fold site of O is empty, 1.13 Å from the O and 4.87 Å from the Al. The two empty sites are 1.98 Å apart. Those two atoms are 4.47 Å apart.", "energy_eV": {"HSE06": 6100.161}, "of_which_Kumagai_Oba_correction_eV": -0.029}, {"method": "HSE06", "charge": 0, "stable_for_fermi_levels_eV": null, "net_spin_μB": 1, "structure": "One Al lies on a 5-fold site of Zn, with 5 O at 1.81 to 1.98 Å. A 5-fold site of Zn is empty, 3.17 Å from the Al. Its largest moments, in μB, are 0.84 on O.", "energy_eV": {"HSE06": 6101.148}, "of_which_Kumagai_Oba_correction_eV": 0}, {"method": "HSE06", "charge": -1, "stable_for_fermi_levels_eV": [0.94, 2.98], "net_spin_μB": 0, "structure": "One Al lies on a 5-fold site of Zn, with 5 O at 1.82 to 1.97 Å. A 5-fold site of Zn is empty, 3.15 Å from the Al.", "energy_eV": {"HSE06": 6101.959}, "of_which_Kumagai_Oba_correction_eV": 0.281, "nearest_atoms": ["Al 0.83 0.48 -1.25", "O 2.42 -0.40 -1.21", "O 0.87 2.29 -1.20", "O -0.75 -0.44 -1.22", "O 0.81 0.47 -3.19", "O 1.03 0.59 0.71", "O -0.77 -0.44 3.32", "O -2.62 0.47 0.77", "O -0.88 -2.50 0.77"], "next_state_found": {"method": "HSE06", "higher_by_eV": {"HSE06": 0.15}, "net_spin_μB": 0, "structure": "One Al lies on a 5-fold site of Zn, with 5 O at 1.76 to 2.25 Å. A 5-fold site of Zn is empty, 3.30 Å from the Al."}}], "search": {"charges_tried": [-3, -2, -1, 0, 1, 2, 3], "r2SCAN_relaxations_in_the_small_cell": 322, "r2SCAN_relaxations_in_the_main_cell": 26, "HSE06_relaxations": 28}, "host_crystal": {"lattice": "relaxed in r²SCAN", "primitive_cell_Å": ["6.6339 0.0247 0.0277", "-1.6478 2.8541 0.0000", "1.6985 0.9806 8.6079"], "atoms_Å": ["Ga 1.6543 2.8578 0.0470", "In 1.6927 2.8800 5.5759", "Ga 0.0327 1.9216 2.4968", "O 1.6350 2.8467 2.2002", "O 0.0520 1.9327 0.3436", "O 6.6606 1.9428 4.4664", "O 5.0066 0.9878 6.7130", "Zn 1.6929 0.9774 8.5639", "In 5.0097 2.8923 5.5897", "Zn 3.3403 1.9285 2.5878", "O 5.0529 2.9173 2.3209", "O 3.2680 1.8868 0.2505", "O 3.3670 1.9440 4.5695", "O 1.6662 0.9620 6.5822"], "static_permittivity_in_r2SCAN_xx_yy_zz": [9.2, 9.1, 17.2], "supercells": {"small": {"atoms": 84, "nearest_image_Å": 9.9}, "main": {"atoms": 168, "nearest_image_Å": 13.2, "matrix": [[-2, -3, 1], [0, 3, -1], [-1, -3, -1]], "k_point": [0.147, 0.187, -0.292]}, "large": {"atoms": 336, "nearest_image_Å": 17.3}}}, "notes_on_the_results": {"notes_with_values_in_HSE06_unless_they_name_another_method": ["Al_Zn–v_Zn(+2) has more of the host's atoms off their sites than at -1, so its further carriers may be held by the rearranged host as much as by the defect.", "Al_Zn–v_Zn(+2) wasn't searched in full, and its shape wasn't carried to further charges.", "v_Zn(+1) has more of the host's atoms off their sites than at -2, so its further carriers may be held by the rearranged host as much as by the defect.", "v_Zn(+1) wasn't searched in full, and its shape wasn't carried to further charges or to pairs, so a pair's binding against it may be too weak.", "v_Zn(0) has more of the host's atoms off their sites than at -2, so its further carriers may be held by the rearranged host as much as by the defect.", "v_Zn(+2) has a state in which atoms of the host have joined or left their sites to take the further holes, which isn't counted. It would lie under the less positive charges for a Fermi level below 0.72 eV."]}, "run_times": ["search of many r²SCAN relaxations, four at a time, in the small cell, 12 runs (83 to 84 atoms): 679 to 2,416 s each on 16 vCPUs (AMD EPYC).", "r²SCAN relaxation, in the main cell, 29 runs: 79 to 481 s each on 8 vCPUs (AMD EPYC, Intel Xeon).", "HSE06 band edges, in the primitive cell (14 atoms): 20 s on 32 vCPUs (AMD EPYC).", "r²SCAN band edges, in the primitive cell, 2 runs (14 atoms): 8 to 75 s each on 32 vCPUs (AMD EPYC).", "HSE06 relaxation, in the main cell, 29 runs: 7 to 38 s each on one H100.", "r²SCAN relaxation, in the large cell: 64 s on 32 vCPUs (AMD EPYC).", "r²SCAN relaxation, in the large cell, 2 runs: 7 to 8 s each on one H100.", "PBE0 relaxation, in the main cell, 3 runs: 7 s each on one H100.", "PBE0 band edges, in the primitive cell (14 atoms): 19 s on 32 vCPUs (AMD EPYC)."]}